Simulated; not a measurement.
{"formula": "Ba2NF", "space_group": "P-3m1", "property": "refractive index and optical absorption", "method": {"name": "r²SCAN by independent particles, moved to HSE06's gap, without excitons, local fields, phonons or spin–orbit coupling", "program": "dft", "known_error": "In our tests on 54 crystals with direct gaps over 1.2 eV, it missed the refractive index measured below the gap by 3% on average, while Abbe numbers were about a quarter too high, and absorption near the edge was often only half the measured."}, "notes": ["The onsets share the error of HSE06's gap. In our tests on 150 semiconductors to which it gave 1 to 4 eV, HSE06 missed the measured gap by 0.3 eV on average, and was up to about 1 eV too narrow in ionic ones.", "The remaining notes are on the crystal's structure and ground state.", "The gap in r²SCAN is typically 20 to 30% too narrow, by our tests."], "structure": {"cell": {"a": 3.87, "c": 6.851}, "sites": [["Ba", "2d", "1/3", "2/3", 0.2251], ["N", "1a", 0, 0, 0], ["F", "1b", 0, 0, 0.5]], "relaxed_in": "r²SCAN", "starting_structure": "a calculated one from the Alexandria database"}, "values": {"refractive_index_at_long_wavelengths": 2.3, "electronic_permittivity": 5.31, "refractive_index_at_589_nm": 2.5, "refractive_index_at_589_nm_by_polarisation": {"across c": 2.54, "along c": 2.42}, "birefringence_at_long_wavelengths": 0.095, "birefringence_at_589_nm": 0.119, "abbe_number": null, "onset_of_direct_absorption_at_1_per_μm_eV": 2.64, "onset_above_band_gap_eV": 0.16, "onset_of_direct_absorption_at_10_per_μm_eV": 3.14, "direct_absorption_at_589_nm_per_μm": 0, "efficiency_of_an_ideal_solar_cell_0.5_μm_thick_by_direct_absorption_percent": 8.8}, "ground_state": {"method": "r²SCAN", "program": "dft", "energy_above_hull_meV_per_atom": 0, "magnetic_order": "none"}, "notes_on_the_results": {"notes": ["Every transition is moved up by 0.68 eV, which makes the least direct gap 2.56 eV, as in HSE06. The band gap in HSE06 is 2.48 eV, and without phonons nothing is absorbed between the two.", "The transition across r²SCAN's least direct gap, at M, is weak: its Kane energy 2|p|²/m is 0.19 eV, as a mean over polarisations (0.17 across c and 0.23 along c). The first transition at that point whose mean Kane energy is 1 eV or more lies 2.01 eV higher.", "Some polarisation reaches 1 per μm at 2.60 eV, and at 2.74 eV all of them do, a spread of 0.14 eV. By axis, it is first reached at 2.74 eV across c and 2.60 eV along c.", "Up to 10 eV, the mean ε₂, smoothed, has peaks of 11 at 4.5 eV, 3.9 at 7.7 eV and 2.7 at 9.5 eV.", "The mean index rises by 0.2280 from 656 to 486 nm, for an Abbe number of 6.6, which doesn't count, since the crystal absorbs at or near those wavelengths.", "Sunlight (AM1.5G) offers 6.5 mA/cm² above the band gap of 2.48 eV, of which a film 500 nm thick on a mirror, with no reflection at its front, absorbs 4.4 by direct transitions. With only the radiative loss of a perfect absorber with that gap, a film's efficiency would be 8.8%."]}, "run_times": {"this_property": ["HSE06 single point (4 atoms, 144 k-points): 8 s on 16 vCPUs (AMD EPYC).", "r²SCAN single point with independent-particle optics, 2 runs (4 atoms, 196 k-points): 5 s (1 k-point for the optics, 18 empty bands) and 66 s (28 empty bands) on 4 vCPUs (AMD EPYC).", "Together these used 6.9 vCPU-minutes."]}}